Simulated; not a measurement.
{"formula": "ZrNi", "space_group": "Pmma", "property": "electric field gradients and quadrupole couplings", "method": {"name": "r²SCAN", "program": "our DFT code", "known_error": "In our tests on 74 crystals, 83 quadrupole couplings of various elements lay typically 10% from the measured ones, and within 25% four times in five, though small ones can be far off."}, "notes": ["The gradients are for atoms at rest. Vzz is the tensor's principal value of largest size. A coupling is the size of eQVzz/h, for the isotope's tabulated quadrupole moment Q (Stone, IAEA, INDC(NDS)-0833, 2021).", "The gradient at Ni is less sure than the known error says. In our repeats of gradients over 0.3 × 10²¹ V/m² that passed our other checks, our DFT code's and VASP's sizes differed by over a quarter at 17 of 48 sites of Ni and 12 of 44 of Ir, against 4% of all others."], "caution": "Some of these results are doubtful; see the notes after them.", "structure": {"cell": {"a": 4.203, "b": 3.142, "c": 4.982}, "sites": [["Zr", "2e", 0.25, 0, 0.2342], ["Ni", "2f", 0.25, 0.5, 0.6674]], "relaxed_in": "r²SCAN", "starting_structure": "a calculated one from the Open Quantum Materials Database"}, "values": {"sites": {"Zr": {"Vzz_1e21_V_per_m2": 1.03, "asymmetry": 0.35, "isotope": "91Zr", "quadrupole_coupling_size_MHz": 4.37, "highest_NQR_line_MHz": 1.28}, "Ni": {"Vzz_1e21_V_per_m2": 3.52, "asymmetry": 0.56, "Vzz_axis": "along b", "isotope": "61Ni", "quadrupole_coupling_size_MHz": 13.8, "highest_NQR_line_MHz": 7.24}}}, "ground_state": {"method": "r²SCAN", "program": "our DFT code", "energy_above_hull_meV_per_atom": 75, "magnetic_order": "none"}, "notes_on_the_results": {"notes": ["By Löwdin's projections, Ni's d orbitals hold 8.80 electrons, and dxy + dx²−y² − (dxz + dyz)/2 − dz² is −0.02, with z along the axis of Vzz. These counts move charge from anions to cations, so they compare only between sites with like neighbours, and to about 0.03 electron. A positive imbalance makes Vzz more positive, but uneven p orbitals, which aren't counted, often outweigh it.", "At Zr, a coarser mesh of k-points may change the gradient by up to a quarter, or by 0.04 × 10²¹ V/m² where it is small.", "The remaining notes are on the crystal's structure and ground state.", "The crystal lies 75 meV per atom above another structure of this formula, a measured one (COD 2310219) in space group Cmcm."]}, "run_times": {"this_property": ["Our DFT code, r²SCAN single point with electric field gradients, 2 runs (4 atoms): 13 s (5,852 k-points) and 34 s (15,200 k-points) on 16 vCPUs (Intel Xeon).", "Our DFT code, r²SCAN single point (4 atoms, 3,240 k-points): 51 s on 4 vCPUs (Intel Xeon).", "Together these used 16 vCPU-minutes."]}}